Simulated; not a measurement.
{"step": "Al(C2H5)* + H* → Al* + C2H6*", "face": "RhAl(110)", "about": "Part of a network of reactions for the thermal atomic layer deposition of RhAl on itself. The slab was cut from the crystal at rev-vdW-DF2's lattice (a = 2.990 Å), and is 6.4 Å thick, with its lowest 50% of atoms held and Al and Rh outermost. In rev-vdW-DF2 it had the lowest surface energy of 8 endings of 5 low-index faces that aren't polar, each in its smallest cell, at chemical potentials midway between those of the film's equilibria with its two neighbouring solids. In rev-vdW-DF2's tests of this slab with Cl, CO and an adatom, a finer k-mesh than the energies' moved an energy of adsorption by up to 0.04 eV (2.3%), a wider cell (where the site was the same) by 0.009 eV (0.5%), and more held layers by 0.06 eV (3.7%), where the percentages are of those energies' mean size.", "method": "Plane-wave PAW DFT in our DFT code. rev-vdW-DF2 made the structures and vibrations, from starts that learned potentials proposed, and r²SCAN+rVV10, optB88-vdW and RPBE are single points on those structures. optB88-vdW is close kin to rev-vdW-DF2, so their agreement shows little, and RPBE has no dispersion, so it binds large fragments too weakly. A star marks what is adsorbed. Each fragment is alone in its cell on a clean face, where a film that grows is crowded and rough. Energies are electronic, with no zero-point energy unless they say so. The slab is Al32Rh32, with its lowest 32 atoms held, in a cell of 1.01 nm² by 25 Å, with a dipole correction. Its k-mesh is 2×2 shifted for structures and 3×3 for energies, which are extrapolated from a Gaussian smearing of 0.2 eV. Each energy had a search for lower electronic states. rev-vdW-DF2's also tested for a magnet, and the other methods have spin only where it found one. Wavenumbers are with the slab held still, so by the reduced mass the stretch of a bond to one of its atoms is too low, by up to about half where that atom is much the lighter. Reactants and products are each at their lowest found, and apart, from runs that aren't among those timed here. Atoms count as bonded within 1.22 times the sum of their covalent radii plus 0.1 Å, and hollows of different stacking aren't told apart.", "search": "The learned potential PET-MAD began 18 scans and 40 guesses with the bonds half made, and refined the lowest, which it also tried at 24 other places. Another learned potential climbed from 32 copies of the lowest tops. DFT tried 2 of the lowest paths, and a lower one may exist. Moves between sites and conformers are taken to be faster than the step. One calculator jumped between all these structures, which is the likely cause of any warning on its trajectory's energy.", "known_errors": ["Against 15 barriers of small molecules on Ru, Rh, Ir and NiAl, derived from measurements (three are those of functionals that match molecular beams, one of them RPBE), the mean absolute error was 0.41 eV (46% of the mean size) in rev-vdW-DF2, 0.50 (55%) in r²SCAN+rVV10, 0.35 (39%) in optB88-vdW and 0.16 (18%) in RPBE. On average rev-vdW-DF2 put the 7 from the gas 0.56 eV (77%) too low, the 5 splittings on the surface 0.29 eV (31%) too low and the 3 recombinations 0.28 eV (22%) too high. In rev-vdW-DF2, 29 differences between them of over 0.2 eV (0.87 on average) were 58% off, and 86% had the right sign. So rev-vdW-DF2 missed our pass mark (0.2 eV and 25%, with differences under 50% off and 85% right in sign). RPBE met it. Trends between faces are barely tested. No measured case had a halogen, a precursor or a large ligand, or was on Mo or a silicide.", "In all 26 whole reactions that were checked against tabulated enthalpies (of metal halides, carbonyls and RuO₄), all four methods put the way from the gaseous precursor to the film too far uphill, by a mean 1.6 to 1.9 eV a molecule (47% to 57% of the mean size). Their spread doesn't show this error, and how it's shared among the steps is unknown.", "A random 162 steps were searched again on PET-MAD alone, about three times as hard and from another seed. In rev-vdW-DF2 its top was over 0.1 eV lower (about 14% of a typical barrier) in 24, and that much higher in 11. Only 10 of the lower ones were converged saddles that lead to the products, and those were at most 0.5 eV lower.", "As a test of the program alone, VASP made r²SCAN+rVV10 single points on the same structures for 1099 steps of smaller fragments without spin. Its barriers differed from our DFT code's by a mean 0.004 eV (0.6% of their mean size), and by at most 0.03."], "outcome": "The top is a saddle that was converged on DFT's forces, with a negative curvature along its mode. DFT relaxations from its two sides gave the structures before and after it. Those could stop at 0.05 eV/Å, so either may be a shelf and no true minimum.", "top_above_the_reactants_eV": {"rev-vdW-DF2": 1.71, "r²SCAN+rVV10": 1.78, "optB88-vdW": 1.74, "RPBE": 1.84, "range": "0.13 eV, 7% of their mean size (0.07 eV without RPBE)"}, "reaction_energy_eV": {"rev-vdW-DF2": 0.57, "r²SCAN+rVV10": 0.71, "optB88-vdW": 0.52, "RPBE": 0.69, "range": "0.19 eV, 31% of their mean size (0.19 eV without RPBE)", "signs": "agree"}, "rates": {"about": "By transition-state theory, at kT/h over the highest in free energy of the top and the two sides, with no tunnelling, diffusion or count of equivalent paths. Where two fragments meet, a constant is per site, and is to be multiplied by both coverages. The adsorbate's atoms vibrate harmonically on a rigid slab, with imaginary modes and those under 50 cm⁻¹ raised to that, which understates the entropy of what is loosely bound.", "°C": [200, 300, 400], "forward": {"rev-vdW-DF2_zero_point_change_to_the_top_eV": -0.02, "rev-vdW-DF2_prefactor_over_the_top_at_300_°C_per_s": "5.3e+12", "log10_rate_constant_per_s": {"rev-vdW-DF2": [-5.3, -2.1, 0.1], "r²SCAN+rVV10": [-6.1, -2.7, -0.4], "optB88-vdW": [-5.7, -2.4, -0.1], "RPBE": [-6.7, -3.3, -0.9], "range": [1.4, 1.2, 1.0], "range_without_RPBE": [0.8, 0.6, 0.5]}}, "backward": {"rev-vdW-DF2_zero_point_change_to_the_top_eV": -0.14, "rev-vdW-DF2_prefactor_over_the_top_at_300_°C_per_s": "6.5e+11", "log10_rate_constant_per_s": {"rev-vdW-DF2": [1.2, 3.1, 4.4], "r²SCAN+rVV10": [2.0, 3.7, 4.9], "optB88-vdW": [0.3, 2.3, 3.8], "RPBE": [1.0, 2.9, 4.3], "range": [1.7, 1.4, 1.1], "range_without_RPBE": [1.7, 1.4, 1.1]}}}, "in_rev-vdW-DF2": {"apart": {"Al(C2H5)*": "Al to 2 Al and 2 Rh", "H*": "H to 1 Al and 2 Rh", "Al*": "Al to 2 Al and 2 Rh", "C2H6*": "no bond to the slab"}, "along_the_path": {"before": {"eV_against_the_top_on_the_structures_mesh": -1.62, "parting_Al1–C2_Å": 1.97, "forming_C2–H9_Å": 3.0, "bonded": "Al to 2 Al and 2 Rh; H to 1 Rh"}, "top": {"eV_against_the_top_on_the_structures_mesh": 0.0, "parting_Al1–C2_Å": 2.16, "forming_C2–H9_Å": 1.48, "bonded": "Al to 2 Al and 2 Rh"}, "after": {"eV_against_the_top_on_the_structures_mesh": -1.12, "parting_Al1–C2_Å": 5.08, "forming_C2–H9_Å": 1.11, "bonded": "Al to 2 Al and 2 Rh"}}, "at_the_top": {"bonds_to_the_slab_Å": {"Al1–Rh(s)": [2.35, 2.48], "Al1–Al(s)": [2.88, 2.89]}, "own_bonds_Å": {"Al1–C2": 2.16, "C2–H3": 1.11, "C2–H4": 1.11, "C2–C5": 1.53, "C5–H6": 1.1, "C5–H7": 1.1, "C5–H8": 1.1, "Al1–H9": 1.74}, "bader_charge_e": 1.01, "bader_charges_e": {"Al1": 1.45, "C2": -0.46, "H3": 0.01, "H4": 0.02, "C5": 0.04, "H6": 0.01, "H7": 0.01, "H8": 0.01, "H9": -0.08}, "work_function_eV": {"clean": 5.05, "with_it": 4.11}, "d_band_centre_of_the_bonded_atoms_when_clean_eV": -1.61, "largest_move_of_a_slab_atom_Å": 0.11, "wavenumbers_cm-1": "1238i 35 76 82 130 165 184 240 338 393 445 835 915 940 955 1121 1214 1355 1362 1426 1440 1588 2879 2930 2948 3000 3012", "structure_Å": "Al1 0.00 0.00 1.80; C2 0.86 1.19 3.38; H3 -0.13 1.28 3.87; H4 1.40 0.33 3.81; C5 1.65 2.49 3.61; H6 1.81 2.66 4.68; H7 1.11 3.35 3.19; H8 2.63 2.44 3.11; H9 1.00 1.42 1.93; Al(s) -1.73 1.34 -0.07; Al(s) 1.85 -1.19 -0.07; Rh(s) 0.93 1.31 -0.09; Rh(s) -0.80 -1.14 -0.09"}}, "run_times": ["a search for a fragment's poses with the learned potential PET-MAD (72 atoms): 306 s on 16 vCPUs (AMD EPYC).", "a search for a step's saddles with the learned potential PET-MAD (73 atoms): 979 s on 16 vCPUs (AMD EPYC).", "rev-vdW-DF2 search for a saddle and its ends in our DFT code, with the learned potential PET-MAD choosing the steps, 2 runs (73 atoms): 384 to 1,415 s each on 16 vCPUs (AMD EPYC, Intel Xeon).", "rev-vdW-DF2 relaxation of a slab in our DFT code (64 atoms): 21 s on 16 vCPUs (AMD EPYC).", "rev-vdW-DF2 single point on a slab in our DFT code, with a search for lower electronic states, 3 runs (64 to 73 atoms): 12 to 153 s each on 16 vCPUs (AMD EPYC).", "r²SCAN+rVV10 single point on a slab in our DFT code, with a search for lower electronic states, 2 runs (64 to 73 atoms): 72 to 90 s each on 16 vCPUs (AMD EPYC).", "optB88-vdW single point on a slab in our DFT code, with a search for lower electronic states, 2 runs (64 to 73 atoms): 21 to 33 s each on 16 vCPUs (AMD EPYC).", "RPBE single point on a slab in our DFT code, with a search for lower electronic states, 2 runs (64 to 73 atoms): 18 to 32 s each on 16 vCPUs (AMD EPYC).", "searches for saddles and their ends with a learned potential, and not DFT (73 atoms): 26 s on one shared H100.", "rev-vdW-DF2 force constants of an adsorbate by finite differences in our DFT code, 2 runs (73 atoms): 333 to 504 s each on 16 vCPUs (Intel Xeon)."]}